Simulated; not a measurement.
{"formula": "Sr6PtP2N", "space_group": "P2_1/c", "property": "orbital make-up of the electronic states", "method": {"name": "r²SCAN+rVV10, with Löwdin's projections of the states", "program": "our DFT code", "known_error": "In our tests on 61 crystals, our DFT code and VASP agreed within 0.05 eV on a centre and 1 point on a share nine times in ten, but another choice of orbitals often changes a share by 10 to 60% of itself, and typically moves a centre by 0.1 eV, or by 0.3 for an early metal's d and 0.7 for a metal's p."}, "notes": ["Our DFT code projects the states on free atoms' orbitals, made orthogonal by Löwdin's method, and our own script averages over energy, so counts and shares are approximate.", "A shell's centre is the mean energy of the middle 80% of its filled states, over all its element's atoms, and its marks are the means around their 10% and 90% points. Its count includes its share of the bonds, so a formally empty shell has one too.", "What a shell has below the lowest energy that is counted, as in the 2s bands of N, O and F, is left out, so its count can be short.", "Energies are from the valence-band top, and states are counted down to −12 eV. A shell may have gaps between its marks, so its centre is a mean and needn't be a level. Weight in a distant band can pull a mark far out, and the centre too.", "The shares of the highest filled and the lowest empty state are means over any states that are degenerate with them. Those within 0.3 eV can differ, since a flatter band nearby can outweigh that state.", "The rest of the states lies in shells that aren't named, such as most elements' outer s, or in no orbital, as between the atoms. Most metals' empty p shells aren't projected on, so their neighbours' counts and shares take in part of that weight.", "The empty d shell of Sr is projected on for the shares, and not for the counts.", "The d shell of Sr is wide enough to take in part of the neighbours' states, so its weight in the filled states can be too high.", "These states are calculated without spin–orbit coupling, which would split Pt 5d.", "The remaining notes are on the crystal's structure and ground state.", "r²SCAN+rVV10 can choose the wrong magnetic order, or give one to a crystal that really has none."], "caution": "The crystal's structure or ground state is in some doubt; see the notes after the results.", "structure": {"cell": {"a": 7.133, "b": 7.81, "c": 12.388, "beta": 124.03}, "sites": [["Sr", "4e", 0.1374, 0.1727, 0.4354], ["Sr", "4e", 0.2667, 0.7069, 0.4332], ["Sr", "4e", 0.4034, 0.0536, 0.2683], ["Pt", "2a", 0, 0, 0], ["P", "4e", 0.2129, 0.0905, 0.7491], ["N", "2d", 0.5, 0, 0.5]], "relaxed_in": "r²SCAN+rVV10", "starting_structure": "a calculated one from the Alexandria database"}, "values": {"filled_shells": {"Pt 5d": {"electrons_per_atom": 9.6, "centre_eV": -2.88, "lower_mark_eV": -3.1, "upper_mark_eV": -2.3}, "P 3p": {"electrons_per_atom": 4.8, "centre_eV": -2.08, "lower_mark_eV": -3.0, "upper_mark_eV": -1.6}, "N 2p": {"electrons_per_atom": 4.8, "centre_eV": -1.85, "lower_mark_eV": -2.7, "upper_mark_eV": -1.5}}, "shares_within_0.3_eV_of_the_valence_band_top_percent": {"Sr 4d": 58, "P 3p": 11, "N 2p": 3, "the rest": 27}, "shares_within_0.3_eV_of_the_conduction_band_bottom_percent": {"Sr 4d": 56, "P 3p": 7, "N 2p": 3, "Pt 5d": 1, "the rest": 34}, "shares_of_the_highest_filled_state_percent": {"Sr 4d": 57, "P 3p": 6, "N 2p": 3, "the rest": 34}, "shares_of_the_lowest_empty_state_percent": {"Sr 4d": 59, "P 3p": 4, "N 2p": 2, "the rest": 35}}, "ground_state": {"method": "r²SCAN+rVV10", "program": "our DFT code", "energy_above_hull_meV_per_atom": 83, "magnetic_order": "antiferromagnetic"}, "notes_on_the_results": {"notes": ["The remaining notes are on the crystal's structure and ground state.", "Each spin is spread over several atoms or lies between them. The spin density's absolute value adds up to 0.93 μB per formula unit, and the moments within atomic spheres, without their signs, to 0.13. The state that counts as parallel spins has a net moment of 1.00 μB per formula unit.", "The ground state's band edges weren't searched for again with spin–orbit coupling, so its gap with that may be too wide."]}, "run_times": {"this_property": ["Our DFT code, r²SCAN+rVV10 single point with density of states, 2 runs (40 atoms, 36 k-points, 175-point k-mesh for the density of states, spin-polarised): 8.2 to 14 min each on 16 vCPUs (Intel Xeon).", "Of these, the runs added for the analysis of the shells (methods run: r²SCAN+rVV10) used 2.2 vCPU-hours.", "Of these, the runs added for the analysis of the band edges (methods run: r²SCAN+rVV10) used 3.7 vCPU-hours.", "A calculation may also rest on runs that weren't added for it."]}}